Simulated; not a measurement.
{"formula": "SbAsTe3", "space_group": "C2/m", "property": "electric field gradients and quadrupole couplings", "method": {"name": "r²SCAN+rVV10", "program": "dft", "known_error": "In our tests on 74 crystals, 83 quadrupole couplings of various elements lay typically 10% from the measured ones, and within 25% four times in five, though small ones can be far off."}, "notes": ["The gradients are for atoms at rest. Vzz is the tensor's principal value of largest size. A coupling is the size of eQVzz/h, for the isotope's tabulated quadrupole moment Q (Stone, IAEA, INDC(NDS)-0833, 2021). A site's number counts its element's sites in the structure's order.", "Spin–orbit coupling is left out, which can move the gradients at and beside Sb and Te. In our tests it moved some heavy elements' by next to nothing, and Bi's in Bi₂Se₃ by over half.", "The remaining notes are on the crystal's structure and ground state.", "The ground state's two gaps alone don't show whether spin–orbit coupling has inverted the bands.", "Without spin–orbit coupling, a narrow gap in r²SCAN+rVV10 of a compound of Sb, Te, Hg or Tl can be too wide as well as too narrow.", "With spin–orbit coupling a gap in r²SCAN+rVV10 is usually too narrow, unless the bands are inverted, so it needn't be nearer the real one than the gap without."], "structure": {"cell": {"a": 14.741, "b": 4.152, "c": 10.345, "beta": 96.65}, "sites": [["Sb", "4i", 0.1983, 0, 0.1414], ["As", "4i", 0.3797, 0, 0.5553], ["Te", "4i", 0.0321, 0, 0.3025], ["Te", "4i", 0.2203, 0, 0.6519], ["Te", "4i", 0.3809, 0, 0.0455]], "relaxed_in": "r²SCAN+rVV10", "starting_structure": "a calculated one, made by putting other elements into a structure from the Materials Project or the Crystallography Open Database and relaxing it with the learned potential PET-OMat"}, "values": {"sites": {"Sb": {"Vzz_1e21_V_per_m2": 3.61, "asymmetry": 0.1, "isotope": "121Sb", "quadrupole_coupling_size_MHz": 47.5, "highest_NQR_line_MHz": 14.2}, "As": {"Vzz_1e21_V_per_m2": -10.8, "asymmetry": 0.01, "Vzz_axis": "at 36° to its shortest bond (to Te)", "isotope": "75As", "quadrupole_coupling_size_MHz": 81.2, "highest_NQR_line_MHz": 40.6}, "Te1": {"Vzz_1e21_V_per_m2": -34.2, "asymmetry": 0.57}, "Te2": {"Vzz_1e21_V_per_m2": 37.3, "asymmetry": 0.48}, "Te3": {"Vzz_1e21_V_per_m2": 5.12, "asymmetry": 0.57}}}, "ground_state": {"method": "r²SCAN+rVV10", "program": "dft", "energy_above_hull_meV_per_atom": 16, "magnetic_order": "none"}, "notes_on_the_results": {"notes": ["By Löwdin's projections, As's p orbital along the axis of Vzz holds 1.12 electrons, and the two across it 0.98 each on average. These counts move charge from anions to cations, so they compare only between sites with like neighbours, and to about 0.03 electron. So small an imbalance says little about the gradient.", "The remaining notes are on the crystal's structure and ground state.", "Another structure of this formula, one from Alexandria in space group Pnma, lies 6 meV per atom below the crystal."]}, "run_times": {"this_property": ["r²SCAN+rVV10 single point with electric field gradients (10 atoms, 120 k-points): 17 s on 4 vCPUs (AMD EPYC).", "r²SCAN+rVV10 single point (10 atoms, 120 k-points): 31 s on 4 vCPUs (AMD EPYC).", "Together these used 3.2 vCPU-minutes."]}}